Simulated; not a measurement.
{"formula": "CdZn2S3", "space_group": "Cc", "property": "point defect", "of": {"defect": "Li on Cd's site"}, "method": {"name": "r²SCAN supercell at one k-point, searched from several starting structures in PBEsol, corrected for its size, and set against HSE06's band edges", "program": "VASP 6.6.1, with our DFT code for the band edges and the permittivity, and pydefect 0.10.1 for the correction", "known_error": "Twenty-four acceptors' levels were 0.26 eV from measured ones on average, and mostly too deep; formation energies were 0.5 eV off for Schottky and Frenkel pairs, nearly all in halides, and a like calculation of neutral oxygen vacancies was 0.8 eV off."}, "notes": ["Charges from +1 to −1 were calculated, in a supercell of 48 atoms whose images lie 10.3 Å apart. There, at one mean-value k-point, away from Γ, VASP relaxed ten defect structures with PBEsol, and then, with r²SCAN, the best at each charge that the defect held. A relaxation stops, often at its first step in the second functional, once it is predicted to gain under 4 meV more in the first or 8 meV in the second, and that gain is counted. One that runs out of steps may have up to 50 meV left. The size correction (after Kumagai and Oba) uses a static permittivity of 8.8 to 8.9 by axis.", "The remaining notes are on the crystal's structure and ground state.", "The gap in r²SCAN is typically 20 to 30% too narrow, by our tests."], "structure": {"cell": {"a": 6.787, "b": 11.804, "c": 6.76, "beta": 109.08}, "sites": [["Cd", "4a", 0, 0.0869, 0], ["Zn", "4a", 0.0004, 0.417, 0.0028], ["Zn", "4a", 0.0017, 0.2547, 0.5038], ["S", "4a", 0.1053, 0.4185, 0.3696], ["S", "4a", 0.1357, 0.2625, 0.8717], ["S", "4a", 0.1386, 0.0947, 0.3946]], "relaxed_in": "r²SCAN", "starting_structure": "a calculated one from the Alexandria database"}, "values": {"host_band_gap_eV": 2.82, "stable_charges": [1, -1], "transition_levels": [{"charges": "+1/-1", "above_valence_band_eV": 0.24, "below_conduction_band_eV": 2.58}], "formation_energy_with_fermi_level_at_valence_band_top_eV": {"+1": 0.99, "-1": 1.47}, "formation_energy_with_fermi_level_in_mid_gap_eV": 0.06, "growth_for_these_energies": {"favours_the_defect": "most", "chemical_potentials_from_elements_at_0_K_eV": {"Li": -2.27, "Cd": -1.62}, "in_equilibrium_with": ["the phases into which the crystal would decompose, in its place", "elemental S", "solid CdS from the Materials Project", "solid Li₂S from the Materials Project"]}}, "ground_state": {"method": "r²SCAN", "program": "our DFT code", "energy_above_hull_meV_per_atom": 10, "magnetic_order": "none"}, "notes_on_the_results": {"notes": ["Aligned by the mean electrostatic potential, HSE06's valence-band top lies 0.44 eV below r²SCAN's, and its conduction-band bottom 0.20 eV above r²SCAN's, whose gap is 2.19 eV with the supercell's settings. Unless it is said below, a deep level stays put while those edges move, so its depth changes by that edge's shift.", "The level (+1/−1) takes more than one electron at once (negative U), and there the charge 0 lies 0.12 eV higher by a hydrogen-like estimate.", "At a charge of −1, it has 4 S at 2.41 to 2.45 Å, where Cd had 4 S at 2.53 Å. At a charge of +1, it has 4 S at 2.32 to 2.43 Å, where Cd had 4 S at 2.53 Å, and lies 0.4 Å off the site, and 2 S atoms have moved 0.9 to 1.1 Å off their sites, and two S have formed a bond of 2.13 Å.", "These energies put the crystal 10 meV per atom above its competing phases of other formulas, which is within the functional's error, so it is taken as level with them, which narrows the chemical potentials' range or fixes them.", "With the Fermi level less than 1.35 eV below the conduction-band bottom its energy is below zero, so it would form until it had pushed the Fermi level back.", "The level (+1/−1) lies inside r²SCAN's own valence band, and would leave the gap if it moved with that edge to HSE06's. This Li has no valence electron left to give once the defect's charge is −1, so at +1 the further holes are on the host's atoms. Only the nearest neighbours are listed, so longer bonds may be left out. HSE06 often makes so wide a gap too narrow, by a few tenths of an eV or, in the widest, by over 2 eV, so levels may lie further from one edge or both than is given, and one just inside the true gap may be missed. The edges' error also passes into the formation energies of charged states, and of those with a shallow or localised carrier."]}, "run_times": {"this_property": ["Our DFT code, r²SCAN single point (12 atoms, 36 k-points): 7 s on 4 vCPUs (AMD EPYC 9R45).", "Our DFT code, HSE06 single point (12 atoms, 36 k-points): 59 s on 16 vCPUs (AMD EPYC).", "Our DFT code, r²SCAN single point with band energies (12 atoms, 80 k-points, bands at 4 k-points): 21 s on 4 vCPUs (AMD EPYC).", "Our DFT code, r²SCAN DFPT Γ-point phonons, permittivity and Born charges with their ground state (12 atoms, 4×4×4 k-mesh, further k-points of its own for the field's response): 87 s on 16 vCPUs (AMD EPYC).", "pydefect, finite-size charge corrections, 12 runs: 2 to 3 s each on 4 vCPUs (AMD EPYC), summing to 27 s.", "Its runs, timed or not, include those on the perfect crystal, and any on an element, but not those behind its hull of competing phases."]}}